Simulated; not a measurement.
{"film": "amorphous In–Ga–Zn oxide (In:Ga:Zn = 5:1:6)", "defect": "a proton", "series": "Protons in whole cells of amorphous In–Ga–Zn oxides, from film to film", "method": "Plane-wave PAW DFT in our DFT code, at the one k-point (¼, ¼, ¼) and at the film's own fixed lattice. r²SCAN found the structures, with the middle of a smooth cutoff at 330 eV in the searches and then at 540 eV. HSE06, DD-PBE0 and HISS are single points at those structures, at 510 eV. DD-PBE0 has 1/ε∞ = 0.256 of exact exchange, by the film's calculated ε∞, and HISS is a double range-separated hybrid. An even number of electrons was relaxed without spin, and then tested for a lower magnetic state in r²SCAN, but not in the hybrids. \"HSE06, relaxed\" has each structure converged again in HSE06. The search alone was at the k-point (½, ½, ½). A site is named by the metals about its O in the perfect film. The proton was relaxed from three starts on every O, and from more on the lower ones, with no anneal of the film. The hydride was relaxed in holes throughout the cell, and again about the lowest. A minimum or a hop wasn't kept if its atoms that move over 0.5 Å are 20 or more, and form a chain across the cell, and so join their own images. A glass can relax for good when it's disturbed. So at low or limiting minima the defect was undone and the film relaxed, and any gain of over 0.05 eV was added back there, and at each minimum that is nearer to that film than to the first. That test can miss a gain, so a low site may still owe some of its depth to one. It can also find a gain that a form hadn't taken, which puts that form too high. At −1, H was also searched throughout the cell as a hydroxyl beside two electrons that metals trap, mostly by drawing two metals together as the O between them made way. That search was at (¼, ¼, ¼), and passed over any form whose undoing left the glass itself lower. Each such form has its own correction for images. It had no hops, so how fast it arises is unknown. Hops between those minima were then tried in rounds, the likeliest to carry the flow first, by nudged elastic bands or from guessed saddles, and each saddle was converged and relaxed down both sides. It gets the lesser of their gains, and lies no lower than either. A converged elastic band also joins its own ends, at its top, and a low one that failed to was run longer, with twice the images. A band can step over a narrow saddle or a gain, or pass through a minimum or a hop that spans the cell, and so may join its ends too low. The search paired only minima whose O lie within 3.5 Å in the perfect film, and tried at most two hops between two O. But the film can shift two O together, so a last stage also allowed pairs whose O lie further apart, and any hop that was guessed to be low. It tried those that were likely to lower the way across, in up to six rounds. The long-range barrier is the top of the lowest way that was found from a site to its own periodic image, over the cell's lowest site, without the zero-point energy. The diffusivity D is that of one defect in equilibrium on the whole periodic network, as the mean of three axes. The search aims at the lowest way in any direction, so D is often that of one channel, which repeats from cell to cell. Rates are from harmonic transition-state theory with quantum modes and no thermal expansion, times Skodje and Truhlar's tunnelling factor for a parabolic barrier. A prefactor is one saddle's rate divided by exp(−barrier/kT), so it includes the zero-point energy, which the barrier leaves out. Every method's rate has r²SCAN's prefactor, in which any other mode within 15 cm⁻¹ of zero counts as 15. The modes are the whole cell's, at the search's settings. A site's share of the time includes its vibrations' free energy, and a rate from the lowest site counts only for that site's share. Only the sites and saddles that matter most were converged at 540 eV, and have their own hybrids and modes. The rest keep the search's energies, moved as those moved on average, though a hybrid can reorder them by a few tenths of an eV. A linear fit of ours, of the hybrids' energies to interatomic distances, then picked any further minima of charge +1 that a hybrid might put under the lowest, and up to three of those were converged too. One was passed over if it lay in another relaxed film, or if its own or a neighbour's undoing showed a gain in r²SCAN, or by that fit one of over half its depth in a hybrid. No value is the fit's. It also picked saddles to converge, where their assumed heights made a hybrid's way across seem too low or too high. A step's free energy is never taken as lower than that of either end. Where unconverged minima more than halved D in that way, the weightiest were converged too. A missed hop would make D too low, and a missed deeper site too high. A real film also has rarer and deeper sites than one cell, and other defects that trap, so fewer defects should move more slowly there. A formation energy has the Fermi level at the same method's conduction edge, with the atoms at rest, counts O from ½O₂ and H from ½H₂, and has Kumagai and Oba's correction for a charge's images, as the mean over the cell's converged structures at that charge. The level is the Fermi level at which the lowest forms that were found at the two charges tie, wherever they lie in the cell. It's counted from that edge, so one in the gap is negative. D at the edge is for the Fermi level at the conduction edge, if the proton freely becomes the cell's lowest hydride or, where that was searched, its lowest hydroxyl beside two trapped electrons, which are assumed not to move. It counts H's own three modes in each. A hydride can in fact hop, which may raise it by several decades where the (+1/−1) level is in the gap, while a lower form at −1 would lower it. In, Ga and Zn count as bonded to O within 2.65, 2.35 and 2.5 Å, and to H within 2.45, 2.2 and 2.25. A bond to O is broken or made if it passes that by 0.15 Å on both sides.", "film's_making": "The film is modelled by 7 cubic, periodic and stoichiometric cells of 162 atoms, with no surface and no hydrogen of their own. A learned potential cooled each from a melt, at 10 K/ps from 1,900 to 700 K, at no pressure. 1 more of this film's cells was dropped for beginning to crystallise. r²SCAN relaxed the cells to zero pressure, though a cube keeps a shear stress of about 1 GPa, and aged them: it put a vacancy (neutral, and +2) or a proton at each O, or a hydride beside each metal atom, relaxed, undid that and relaxed again, and kept any form that was over 0.04 eV lower with no O–O or metal–metal bond. A wider search can still find lower ones. A sputtered or ALD film isn't made so, and its structure may differ.", "known_errors": "In six cells of different compositions, r²SCAN's search went on with more starts at every O and about 70% more hops, but within its limits on which minima it pairs. That moved the barrier by at most 0.04 eV (3%), and D at 300 °C by at most 0.4 of a decade. An anneal by a learned potential, of 32 ps at up to 900 K, then led to a deeper site in two, by 0.12 and 0.18 eV (9 and 15% of the barrier, and about a decade in D), or in all six, by up to 0.5, if changes that span the cell count. In 14 cells the lowest site and the two weightiest saddles were converged again in a cell eight times as large, in r²SCAN at the lower cutoff and with no new search. The heights of 27 saddles moved by 0.12 eV (root mean square; 9% of the mean barrier), and by up to 0.3, while 1 didn't converge. None of those cells was of lowered density. Some of a site's depth in a hybrid may be a gain of the film's that r²SCAN lacks. The remaining tests were of single hops in such films. At the full cutoff and with opposite finite differences, 12 hops' r²SCAN prefactors moved by 0.08 of a decade (root mean square; 20%), but the harmonic approximation itself wasn't tested. At the same structures, 31 r²SCAN barriers differed in VASP by 0.05 eV (root mean square; 6%). Against the RPA at the same structures, 36 barriers of defects with H were on average 12% lower in r²SCAN, and 7 to 8% in HSE06 and DD-PBE0, while HISS's scattered by 12%. For 24 of bare vacancies, the root mean square difference was 5% in HSE06 and DD-PBE0, 10% in r²SCAN and 14% in HISS.", "lab_check": "For H⁺ in crystalline In₂O₃, HSE06's diffusivity at 450 °C was 6 times the measured one, within our bar of 30 times, but its activation energy was 44% (0.21 eV) too high, which misses our bar of 25%. In amorphous InGaZnO₄, HSE06's diffusivity (a geometric mean of eight cells) was off from four measured ones by a factor of 12 (from the logarithms' root mean square), within the bar of 30, being about 12 times too low at 100 °C and 19 times too high at 400. Its activation energy was 54% (0.44 eV) over the slope through those four, which misses the bar of 25%, and the other methods' were 46 to 68% over. The search was widened after the first comparison, in which HSE06 had a factor of 14 and 61%. The four are from one study, by way of a later paper's figure, of films rich in H whose ratio we took to be 1:1:1, and don't lie on one line: deuterium's slope up to 200 °C is 0.89 eV, and H's from 300 °C is 1.29. In crystalline ZnO, where we set no bar as measured slopes disagree, HSE06's diffusivity at 300 °C was about 85 times two measured ones, which traps may lower. Models of films' anneals and transistors' drift that were built on like calculations have missed their tests against measurements.", "cell": {"name": "cell 7", "atoms": "In30 Ga6 Zn36 O90", "side_Å": 12.73, "film's_density_g/cm³": 6.14, "defects_per_cm³": "5e+20"}, "search": "408 relaxations and 366 tried hops (6 of them in the last stage) gave 343 minima and 270 saddles that were kept. Of those, 6 sites and 14 tops were converged at 540 eV and kept, which in r²SCAN at 300 °C have 96% of the defect's time and 66% of the resistance. The main ones are given.", "lowest_sites": [{"site": "O 105 (In2Zn)", "hydrogen": [{"nearest_O_Å": 1.013, "next_O_Å": 1.58, "between_those_O_Å": 2.59, "nearest_O's_metals": "Zn at 2.01 Å (4 O), In at 2.16 Å (6 O), In at 2.29 Å (6 O)", "Bader_charge_e": 0.63}], "film's_change": {"furthest_move": "O by 0.84 Å", "move_over_0.5_Å": "2 O", "bonds_broken": "1 In–O and 1 Zn–O", "bonds_made": "2 In–O and 1 Zn–O"}, "over_the_lowest_eV": {"r²SCAN": 0.0, "HSE06": 0.04, "DD-PBE0": 0.05, "HISS": 0.28, "HSE06, relaxed": 0.06}, "share_of_the_defect's_time_in_r²SCAN": {"100 °C": "32%", "400 °C": "13%"}}, {"site": "O 105 (In2Zn)", "hydrogen": [{"nearest_O_Å": 1.018, "next_O_Å": 1.56, "between_those_O_Å": 2.58, "nearest_O's_metals": "Zn at 2.01 Å (4 O), In at 2.14 Å (6 O), In at 2.29 Å (6 O)", "Bader_charge_e": 0.63}], "film's_change": {"furthest_move": "O by 0.83 Å", "move_over_0.5_Å": "2 O", "bonds_broken": "1 Zn–O", "bonds_made": "1 In–O and 1 Zn–O"}, "over_the_lowest_eV": {"r²SCAN": 0.0, "HSE06": 0.03, "DD-PBE0": 0.04, "HISS": 0.25, "HSE06, relaxed": 0.06}, "share_of_the_defect's_time_in_r²SCAN": {"100 °C": "41%", "400 °C": "17%"}}, {"site": "O 90 (In3Zn)", "hydrogen": [{"nearest_O_Å": 0.974, "next_O_Å": 2.02, "between_those_O_Å": 2.94, "nearest_O's_metals": "In at 2.23 Å (6 O), In at 2.30 Å (6 O), In at 2.48 Å (6 O)", "Bader_charge_e": 0.58}], "film's_change": {"furthest_move": "Zn by 1.21 Å", "move_over_0.5_Å": "3 Zn, 1 Ga and 3 O", "bonds_broken": "1 Ga–O and 4 Zn–O", "bonds_made": "1 In–O, 1 Ga–O and 4 Zn–O"}, "over_the_lowest_eV": {"r²SCAN": 0.05, "HSE06": 0.0, "DD-PBE0": 0.0, "HISS": 0.0, "HSE06, relaxed": 0.0}, "share_of_the_defect's_time_in_r²SCAN": {"100 °C": "6%", "400 °C": "9%"}}, {"site": "O 90 (In3Zn)", "hydrogen": [{"nearest_O_Å": 0.991, "next_O_Å": 1.78, "between_those_O_Å": 2.77, "nearest_O's_metals": "Zn at 2.07 Å (4 O), In at 2.23 Å (6 O), In at 2.43 Å (6 O)", "Bader_charge_e": 0.61}], "film's_change": {"furthest_move": "O by 0.81 Å", "move_over_0.5_Å": "1 O", "bonds_broken": "1 In–O"}, "over_the_lowest_eV": {"r²SCAN": 0.16, "HSE06": 0.14, "DD-PBE0": 0.15, "HISS": 0.32, "HSE06, relaxed": 0.16}, "share_of_the_defect's_time_in_r²SCAN": {"100 °C": "10%", "400 °C": "45%"}}], "lowest_way_across_in_r²SCAN": {"steps": 14, "sites": "O 111 (In3Zn), O 90 (In3Zn), O 102 (In2Zn2), O 142 (In3Zn), O 101 (In2Zn2), O 72 (In2GaZn), O 111 (In3Zn)"}, "limiting_steps": [{"step": "the proton turns on its O", "top": "a saddle", "sites": ["In2Zn2"], "H_moves_Å": 2.35, "film's_change": {"furthest_move": "In by 1.07 Å", "move_over_0.5_Å": "1 In and 1 O", "bonds_broken": "2 In–O and 1 Zn–O", "bonds_made": "1 In–O"}, "hydrogen": [{"nearest_O_Å": 0.982, "next_O_Å": 1.81, "between_those_O_Å": 2.77, "nearest_O's_metals": "In at 2.10 Å (5 O), In at 2.19 Å (5 O)", "Bader_charge_e": 0.57}], "atoms_within_3.5_Å_of_the_moving_H_xyz": "H 0.00 0.00 0.00; O 0.38 -0.86 0.26; O -0.33 1.76 -0.31; Zn 1.57 1.30 -0.13; Zn -1.94 0.75 -0.91; In -1.35 -1.69 1.13; O -0.97 -0.23 -2.29; In 1.22 -1.68 -1.59; O 2.54 -0.13 -1.16; O -2.79 -0.35 0.57; O 1.50 1.70 1.78; Zn -0.26 2.62 1.57; O -1.87 -2.54 -0.98", "imaginary_wavenumber_cm⁻¹": 59, "over_the_lowest_site_eV": {"r²SCAN": 1.08, "HSE06": 1.12, "DD-PBE0": 1.13, "HISS": 1.33, "HSE06, relaxed": 1.14}, "prefactor_from_r²SCAN's_lowest_site_THz": {"100 °C": 9.4, "200 °C": 10.0, "300 °C": 11.0, "400 °C": 12.0}, "share_of_the_network's_resistance_in_r²SCAN": {"100 °C": "25%", "400 °C": "6%"}}, {"step": "the proton moves to another O", "top": "a saddle", "sites": ["Zn4", "In2Zn2"], "H_moves_Å": 1.96, "film's_change": {"furthest_move": "Zn by 1.48 Å", "move_over_0.5_Å": "2 Zn", "bonds_broken": "3 Zn–O", "bonds_made": "3 Zn–O"}, "hydrogen": [{"nearest_O_Å": 1.165, "next_O_Å": 1.25, "between_those_O_Å": 2.41, "nearest_O's_metals": "Zn at 1.96 Å (5 O), Zn at 2.06 Å (4 O), Zn at 2.08 Å (5 O), Zn at 2.29 Å (5 O)", "Bader_charge_e": 0.6}], "atoms_within_3.5_Å_of_the_moving_H_xyz": "H 0.00 0.00 0.00; O -0.25 1.10 -0.29; O 0.46 -1.13 0.30; Zn 1.92 0.44 0.03; Zn -1.88 0.08 -1.01; Zn -0.08 2.01 1.58; O -0.80 -0.80 -2.35; In -1.06 -2.20 1.15; O 1.68 1.12 1.80; In 0.89 -2.04 -1.56; O -2.63 -1.02 0.53; Zn -0.10 2.74 -1.34; O 2.65 -0.85 -1.27; O -1.64 1.43 2.52", "imaginary_wavenumber_cm⁻¹": 552, "over_the_lowest_site_eV": {"r²SCAN": 1.25, "HSE06": 1.27, "DD-PBE0": 1.29, "HISS": 1.53, "HSE06, relaxed": 1.3}, "prefactor_from_r²SCAN's_lowest_site_THz": {"100 °C": 4700.0, "200 °C": 2300.0, "300 °C": 1500.0, "400 °C": 1100.0}, "share_of_the_network's_resistance_in_r²SCAN": {"100 °C": "22%", "400 °C": "15%"}}, {"step": "the proton moves to another O", "top": "a saddle", "sites": ["In2GaZn", "Zn4"], "H_moves_Å": 0.56, "film's_change": {"furthest_move": "Zn by 0.36 Å"}, "hydrogen": [{"nearest_O_Å": 1.187, "next_O_Å": 1.24, "between_those_O_Å": 2.37, "nearest_O's_metals": "Ga at 1.87 Å (4 O), Zn at 2.02 Å (4 O), In at 2.31 Å (6 O)", "Bader_charge_e": 0.6}], "atoms_within_3.5_Å_of_the_moving_H_xyz": "H 0.00 0.00 0.00; O -0.42 -0.85 -0.72; O -0.05 0.79 0.95; Zn -1.81 -0.24 0.60; Zn 1.69 -0.13 1.49; Ga -0.69 0.10 -2.30; Zn -0.07 2.49 0.07; O -0.13 1.83 -1.96; In 0.97 -2.59 -0.11; O 0.83 -1.94 1.87; O 2.66 -1.26 0.13; Zn -0.03 1.63 3.00; Zn 3.39 0.35 -0.71", "imaginary_wavenumber_cm⁻¹": 723, "over_the_lowest_site_eV": {"r²SCAN": 1.26, "HSE06": 1.26, "DD-PBE0": 1.28, "HISS": 1.52, "HSE06, relaxed": 1.28}, "prefactor_from_r²SCAN's_lowest_site_THz": {"100 °C": 8200.0, "200 °C": 4600.0, "300 °C": 3200.0, "400 °C": 2500.0}, "share_of_the_network's_resistance_in_r²SCAN": {"100 °C": "15%", "400 °C": "6%"}}, {"step": "the proton moves to another O", "top": "a saddle", "sites": ["In2GaZn", "In3Zn"], "H_moves_Å": 1.53, "film's_change": {"furthest_move": "O by 0.51 Å", "move_over_0.5_Å": "1 O"}, "hydrogen": [{"nearest_O_Å": 1.178, "next_O_Å": 1.26, "between_those_O_Å": 2.4, "nearest_O's_metals": "In at 2.12 Å (6 O), In at 2.16 Å (6 O), Zn at 2.40 Å (5 O), In at 2.48 Å (6 O)", "Bader_charge_e": 0.6}], "atoms_within_3.5_Å_of_the_moving_H_xyz": "H 0.00 0.00 0.00; O -0.60 -0.71 -0.72; O 0.88 0.43 0.79; In 0.73 -2.05 0.25; Ga 1.35 1.72 -0.43; Zn -1.99 1.18 -0.25; O -0.37 2.23 -0.85; Zn 0.32 1.42 2.37; O -2.41 -0.20 1.39; O 0.47 -2.00 2.31; In -1.54 -0.61 -2.66; Zn -1.26 -1.12 2.66; O 2.52 1.02 -1.65; O 2.87 -1.55 -0.16; In -2.72 -1.83 -0.09; O -3.16 -0.11 -1.27; O -1.23 -3.24 0.43", "imaginary_wavenumber_cm⁻¹": 796, "over_the_lowest_site_eV": {"r²SCAN": 1.15, "HSE06": 1.21, "DD-PBE0": 1.23, "HISS": 1.5, "HSE06, relaxed": 1.25}, "prefactor_from_r²SCAN's_lowest_site_THz": {"100 °C": 6900.0, "200 °C": 3400.0, "300 °C": 2200.0, "400 °C": 1600.0}, "share_of_the_network's_resistance_in_r²SCAN": {"100 °C": "2%", "400 °C": "4%"}, "sets_the_barrier_in": ["r²SCAN", "HSE06", "DD-PBE0", "HISS", "HSE06, relaxed"]}], "long-range_barrier_eV": {"r²SCAN": 1.15, "HSE06": 1.22, "DD-PBE0": 1.23, "HISS": 1.5, "HSE06, relaxed": 1.25}, "its_range_across_methods": {"eV": 0.35, "percent_of_their_mean": 28}, "that_barrier_plus_the_lowest_site's_formation_energy_eV": {"r²SCAN": -0.32, "HSE06": -0.09, "DD-PBE0": 0.23, "HISS": 0.33, "HSE06, relaxed": -0.06}, "level_(+1/−1)_between_the_lowest_forms,_with_H⁻_alone_at_−1,_from_the_conduction_edge_eV": {"r²SCAN": 1.2, "HSE06": 1.05, "DD-PBE0": 0.72, "HISS": 0.77, "HSE06, relaxed": 1.03}, "that_level_with_the_lower_of_H⁻_and_a_hydroxyl_beside_two_trapped_electrons_eV": {"r²SCAN": 0.73, "HSE06": 0.57, "DD-PBE0": 0.25, "HISS": 0.23, "HSE06, relaxed": 0.55}, "methods_agree_on_that_one's_sign": true, "note_on_it": "In r²SCAN it rests on a shallow trap, whose electrons the band may take in a larger cell.", "diffusivity": {"100 °C": {"log10_of_D_in_cm²/s": {"r²SCAN": -16.0, "HSE06": -16.1, "DD-PBE0": -16.3, "HISS": -19.0, "HSE06, relaxed": -16.3}, "range_in_decades": 3.0, "log10_of_D_at_the_edge": "the same", "proton's_over_deuteron's_in_r²SCAN": 1.6}, "200 °C": {"log10_of_D_in_cm²/s": {"r²SCAN": -12.9, "HSE06": -13.1, "DD-PBE0": -13.1, "HISS": -15.1, "HSE06, relaxed": -13.1}, "range_in_decades": 2.2, "log10_of_D_at_the_edge": {"r²SCAN": -12.9, "HSE06": -13.1, "DD-PBE0": -13.1, "HISS": -15.2, "HSE06, relaxed": -13.1}, "proton's_over_deuteron's_in_r²SCAN": 1.5}, "300 °C": {"log10_of_D_in_cm²/s": {"r²SCAN": -10.9, "HSE06": -11.1, "DD-PBE0": -11.1, "HISS": -12.6, "HSE06, relaxed": -11.1}, "range_in_decades": 1.7, "log10_of_D_at_the_edge": "the same", "proton's_over_deuteron's_in_r²SCAN": 1.5}, "400 °C": {"log10_of_D_in_cm²/s": {"r²SCAN": -9.6, "HSE06": -9.7, "DD-PBE0": -9.7, "HISS": -10.9, "HSE06, relaxed": -9.7}, "range_in_decades": 1.3, "log10_of_D_at_the_edge": "the same", "proton's_over_deuteron's_in_r²SCAN": 1.4}}, "Arrhenius_fit_of_D": {"activation_energy_eV": {"r²SCAN": 1.08, "HSE06": 1.07, "DD-PBE0": 1.09, "HISS": 1.36, "HSE06, relaxed": 1.09}, "log10_of_D0_in_cm²/s": {"r²SCAN": -1.5, "HSE06": -1.6, "DD-PBE0": -1.6, "HISS": -0.7, "HSE06, relaxed": -1.5}}, "notes": ["The defect was undone at 52 minima of charge +1, and the film gained under 0.05 eV at each.", "At 1 of these sites and saddles the modes failed, or didn't suit a minimum or a saddle, so the others' stand in."], "run_times": ["rough r²SCAN relaxations of a search, in our DFT code, 9 runs (162 atoms): 28 to 132 s each on 8 vCPUs (AMD EPYC).", "rough r²SCAN searches for saddles, from guesses or nudged elastic bands, with their descents, in our DFT code, 120 runs (163 atoms): 24 to 144 s each on one H200.", "rough r²SCAN relaxations of a search, in our DFT code (162 atoms): 10 s on one H100.", "rough r²SCAN relaxations of a search, in our DFT code, 48 runs (162 atoms): 7 to 19 s each on one H200.", "rough r²SCAN nudged elastic bands with twice the images, and their saddles and descents, in our DFT code (163 atoms): 61 s on one H200.", "rough r²SCAN searches for saddles, from guesses or nudged elastic bands, with their descents, in our DFT code, 6 runs (163 atoms): 211 to 508 s each on 8 vCPUs (AMD EPYC, Intel Xeon).", "r²SCAN relaxation and single point, in our DFT code, 6 runs (163 atoms): 11 to 18 s each on one H200.", "single points in HSE06, DD-PBE0, HISS, with the search for lower states, in our DFT code, 18 runs (163 atoms): 37 to 69 s each on one H200.", "HSE06 relaxation and single point, in our DFT code, 6 runs (163 atoms): 20 to 33 s each on one H200.", "the whole cell's rough r²SCAN force constants, by finite differences, in our DFT code, 18 runs (163 atoms): 115 to 160 s each on one H200.", "r²SCAN saddle search and single point, in our DFT code, 12 runs (163 atoms): 13 to 26 s each on one H200.", "HSE06 saddle search and single point, in our DFT code, 12 runs (163 atoms): 23 to 59 s each on one H200.", "the molecule H₂ in each method, in our DFT code (2 atoms): 73 s on one H200.", "r²SCAN saddle search and single point, in our DFT code (163 atoms): 280 s on 8 vCPUs (AMD EPYC).", "single points in HSE06, DD-PBE0, HISS, with the search for lower states, in our DFT code, 2 runs (163 atoms): 42 to 44 s each on one H100.", "HSE06 saddle search and single point, in our DFT code (163 atoms): 30 s on one H100.", "the whole cell's rough r²SCAN force constants, by finite differences, in our DFT code (163 atoms): 169 s on one H100.", "r²SCAN relaxation and single point, in our DFT code (163 atoms): 149 s on 8 vCPUs (AMD EPYC).", "HSE06 relaxation and single point, in our DFT code (163 atoms): 25 s on one H100."]}